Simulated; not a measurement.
{"defect": "interstitial O", "place": "1.8 Å into the Si from interface 2, Si(001) under Si₂N₂O", "stack": "Si₂N₂O on Si(001)", "series": ["interstitial O in a stack of Si₂N₂O on Si(001), by its depth at interface 2, Si(001) under Si₂N₂O"], "model": "The clean cell has 244 atoms and is 11.5 × 11.5 Å in the plane. It repeats 18 Å of Si and 10 Å of amorphous Si₂N₂O, with no vacuum. In the plane the Si has r²SCAN's lattice constant (a = 5.444 Å). The film is one small, fully bonded network of about 2.9 g/cm³, which stands in for the glass. The channel's atoms with one, two and three bonds to O or N number 2, 6 and 1 at interface 1, and 2, 6 and 1 at interface 2. The cell is one of 48 networks that were annealed by switching bonds under a model of springs, with eight H atoms on chosen sorts of site. The learned potential PET-MAD relaxed the lowest, and r²SCAN chose among eight for a low energy, a clean gap, a small field in the channel and a usual density. The first choice broke bonds as it aged, and this is a later one. The cell was aged until 47 anneals and pushes with PET-MAD proposed nothing that r²SCAN put 0.01 eV lower. r²SCAN then relaxed its atoms and its period. A real interface has many local structures, and this is only one.", "method": "Plane-wave PAW DFT in our DFT code, with waves that fade out about a cutoff of 510 eV and end at 561, the one k-point (¼, ¼, ¼) and 0.01 eV of Gaussian smearing. The meta-GGA r²SCAN and the screened hybrid HSE06 each relaxed all the atoms, at a fixed lattice. The learned potential PET-MAD, which knows no charge, relaxed 80 starts near this site and proposed 28 forms. Rough neutral single points, and then the relaxed states' orbitals, suggested which charges could be stable with the Fermi level between about -1.6 and 2.7 eV on HSE06's scale below. No charge past ±4 was tried, nor past ±2 in a cell that differs from the clean one only by an O atom or an added H. r²SCAN relaxed the likeliest forms, and some that were built by rule, with the charge +1, 0, −1 or −2. In each charge that it held, it also relaxed any new form among the lowest two that another learned potential found from those forms and 32 or more distortions. That search had two rounds, whose starts and forms are counted together, repeats included. The second had more and other distortions, and handed up to twice as many forms to r²SCAN. HSE06 relaxed the lowest of them and further starts, with the charge +1, 0, −1 or −2. Each charge's lowest state was then solved again, in every functional, with a free spin and a search for lower electronic states. A charge counts only if it stays at the defect. Its periodic images are removed by this study's own solution of Komsa and Pasquarello's model, with a Gaussian charge and a fitted dipole between layers of calculated permittivity, lined up at the far atoms. As a check, HSE06 relaxed each state again in a cell of twice the area, without that search. A layer's band edges are calculated apart, in the same functional on a k-mesh, and lined up by the potential at its inner atoms. They are the bulk material's, and lack a thin layer's confinement, though a monolayer's are those of the lone sheet. A crystal's have r²SCAN's shift from spin–orbit coupling, which nothing else has, and a glass's lie in the tails of its bands. No energy has vibrations or temperature.", "known_errors": "Against 10 measured levels of dangling bonds at Si and SiC under SiO₂, HSE06 was 0.58 eV off on average (28% of the gap). That failed our check, as it did no better between like cases than predicting no change. On Si its +1/0 levels were on average 0.31 eV too low (28%), and its 0/−1 levels 0.13 eV too high (12%). On SiC those of a C adatom over a second-layer C, which may not be the measured centre, were 2.01 eV too high (62%). Against 46 measured levels of main-group defects in bulk crystals, placed in the middle of such stacks' channels, HSE06 gave a value for 43, and was 0.13 eV off on average (7% of the gap). That missed our marks, but beat predicting no change between like cases. Against 24 measured levels of transition metals placed likewise, HSE06 was 0.18 eV off on average (13% of the gap). That passed our check. Against 9 measured levels in insulators, which are less surely assigned, HSE06 gave a value for 7, and was 0.54 eV off on average (8% of the insulator's calculated gap), mostly too low. That missed our marks, but beat predicting no change between like cases. Against 36 measured valence offsets at insulators, HSE06 was 0.73 eV off on average (36% of their size), mostly too low. That missed our marks, but beat predicting no change between like cases. HSE06's isotropic hyperfine couplings were a median of 22% from 9 measured ones. That missed our marks, but beat predicting no change between like cases. A 4×4 k-mesh moved r²SCAN's formation energies of seven defects by up to 0.03 eV (about 1%) in a stack on Si that is 12 Å wide, and a Si vacancy's by 0.18 eV (about 5%) in one of 11 Å. The search for forms had one round unless the method says two, and it can miss a lower one, above all in a glass. After one round, a harder search put some charge over 0.1 eV lower in r²SCAN in 18 of 70 random defects, by 0.55 eV on average (19% of those formation energies) and up to 1.3. After two, a third round did so in 8 of 50 others, by 0.47 eV on average (23% of those formation energies) and up to 1.0. A state with fewer than two unpaired electrons had our DFT code's light search for lower electronic states, and its standard one lowered none of 180 such states. In 139 defects, VASP's r²SCAN levels on the same structures differed by 0.02 eV on average (0.8% of the first layer's HSE06 gap).", "notes": ["At a level outside the gap of Si, one of the two charges would in time give its carrier to those bands. It stays at the defect here, since this thin cell's gap is wider or its own atoms hold it."], "conventions": "Edges, levels and orbitals count from each functional's own valence edge of Si, where that layer comes nearest to the defect. A formation energy has the Fermi level there, and exchanges atoms with O₂ molecules. Atoms keep their numbers in the clean stack. The near atoms' places count from the defect's centre, with z across the layers. Each is at its periodic image nearest that, so a bond may cross the cell's edge. An IAO charge is an atom's charge in our DFT code's intrinsic atomic orbitals. A distortion includes any shift of whole layers against each other, which so small a cell can exaggerate.", "band_edges_eV": {"HSE06": {"Si": {"valence": 0.0, "conduction": 1.13}, "amorphous Si₂N₂O": {"valence": -1.79, "conduction": 3.22}}, "HISS": {"Si": {"valence": 0.0, "conduction": 1.41}, "amorphous Si₂N₂O": {"valence": -2.09, "conduction": 3.8}}, "TASK": {"Si": {"valence": 0.0, "conduction": 1.0}, "amorphous Si₂N₂O": {"valence": -1.66, "conduction": 3.64}}, "r²SCAN": {"Si": {"valence": 0.0, "conduction": 0.76}, "amorphous Si₂N₂O": {"valence": -1.43, "conduction": 2.64}}, "G₀W₀ from HSE06, in the bulk crystal, on HSE06's scale, with no like correction to the defect's levels": {"known_error": "G₀W₀'s edges aren't shown to be better than the hybrids'. It has no vertex terms or vibrations, its gap of Si is 1.41 eV, or 26% over the 1.12 measured at room temperature, and a start from r²SCAN made seven crystals' gaps 6 to 15% narrower.", "Si": {"valence": -0.55, "conduction": 0.86}}}, "lowest held charges as the Fermi level rises through the gap of Si": {"HSE06": ["0"], "HISS": ["0"], "TASK": ["0"], "r²SCAN": ["0"]}, "charge_transition_levels": [{"charges": "0/−1", "eV": {"HSE06": 3.7, "HISS": 4.37, "TASK": 3.56, "r²SCAN": 3.23}, "against Si": {"over the conduction edge": ["HSE06", "HISS", "TASK", "r²SCAN"]}, "in_HSE06": {"both_charges_can_be_the_lowest": false, "mass_weighted_distortion_angstrom_root_u": 11.6, "note": "The two charges differ in their bonds, so the distortion and any relaxation energy include that rebonding, which may have a barrier.", "from the edges of Si, eV": {"over_valence": 3.7, "under_conduction": -2.58}, "from the edges of amorphous Si₂N₂O, eV": {"over_valence": 5.49, "under_conduction": -0.48}, "eV in a cell of twice the area": 3.77}}, {"charges": "0/−2", "eV": {"HSE06": 2.18, "HISS": 2.64, "TASK": 2.03, "r²SCAN": 1.85}, "against Si": {"over the conduction edge": ["HSE06", "HISS", "TASK", "r²SCAN"]}, "in_HSE06": {"both_charges_can_be_the_lowest": true, "mass_weighted_distortion_angstrom_root_u": 11.7, "note": "The two charges differ in their bonds, so the distortion and any relaxation energy include that rebonding, which may have a barrier.", "from the edges of Si, eV": {"over_valence": 2.18, "under_conduction": -1.06}, "from the edges of amorphous Si₂N₂O, eV": {"over_valence": 3.97, "under_conduction": 1.04}, "eV in a cell of twice the area": 2.22}}, {"charges": "−1/−2", "eV": {"HSE06": 0.66, "HISS": 0.9, "TASK": 0.5, "r²SCAN": 0.46}, "against Si": {"in the gap": ["HSE06", "HISS", "TASK", "r²SCAN"]}, "in_HSE06": {"both_charges_can_be_the_lowest": false, "mass_weighted_distortion_angstrom_root_u": 1.7, "from the edges of Si, eV": {"over_valence": 0.66, "under_conduction": 0.47}, "from the edges of amorphous Si₂N₂O, eV": {"over_valence": 2.45, "under_conduction": 2.56}, "at the fixed atoms of charge −1": {"vertical_level_eV": 0.95, "relaxation_energy_eV": 0.29}, "eV in a cell of twice the area": 0.67}}], "U = E(q+1) + E(q−1) − 2E(q), in eV, by q": {"−1": {"HSE06": -3.04, "HISS": -3.47, "TASK": -3.06, "r²SCAN": -2.78}}, "charge_states": [{"charge": "0", "formation_energy_eV": {"HSE06": -3.65, "HISS": -4.01, "r²SCAN": -3.8}, "in_HSE06": {"net_spin_moment_mu_B": 0, "atoms": [{"atom": "O245", "bonds_angstrom": {"Si6": 1.596, "Si14": 1.628}, "bond_angles_degrees": [159.3], "iao_charge": -0.92}, {"atom": "Si6", "bonds_angstrom": {"O245": 1.596, "O238": 1.598, "N135": 1.698, "Si15": 2.294}, "bond_angles_degrees": [101.7, 104.0, 105.1, 109.7, 112.9, 122.8], "iao_charge": 1.37, "iao_charge_in_the_clean_stack": 0.96}, {"atom": "Si14", "bonds_angstrom": {"O245": 1.628, "Si23": 2.307, "Si3": 2.319, "Si26": 2.364}, "bond_angles_degrees": [89.7, 104.3, 112.2, 115.8, 116.2, 118.9], "iao_charge": 0.48, "iao_charge_in_the_clean_stack": -0.15}], "new_bonds_angstrom": {"Si6–O245": 1.6, "Si14–O245": 1.63}, "broken_bonds_angstrom": {"Si6–Si14": 3.17}, "largest_move_of_a_host_atom_angstrom": {"within 5 Å": 0.41, "beyond": 0.17}, "included_correction_for_periodic_images_eV": 0.0, "near_atoms_angstrom": {"O245": [0.0, 0.0, 0.0], "Si6": [-0.07, -1.25, -0.99], "Si14": [0.54, 1.38, 0.67], "O238": [0.68, -0.77, -2.32], "N135": [-1.68, -1.5, -1.48], "Si23": [-1.32, 1.42, 2.04], "Si15": [0.72, -2.94, 0.34], "Si1": [-3.0, -0.67, -0.66], "Si3": [0.8, 3.07, -0.9], "Si26": [2.63, 1.27, 1.77], "Si33": [-1.25, -0.71, 3.09], "Si11": [-3.13, 1.32, 0.58], "Si25": [-1.29, -2.71, 1.72], "O225": [-0.34, 3.12, -2.07], "Si203": [1.84, -1.29, -3.27], "O240": [2.25, 2.88, -1.68], "Si27": [2.53, -2.61, 1.81]}}, "change of HSE06's formation energy in a cell of twice the area, eV": -0.04, "higher_forms_without_the_electronic_search": {"r²SCAN": [{"eV_higher": 0.07, "net_spin_moment_mu_B": 0, "new_bonds_angstrom": {"Si3–O245": 1.6, "Si14–O245": 1.65}, "broken_bonds_angstrom": {"Si3–Si14": 3.03}}, {"eV_higher": 0.19, "net_spin_moment_mu_B": 0, "new_bonds_angstrom": {"Si6–O245": 1.63, "Si15–O245": 1.65}, "broken_bonds_angstrom": {"Si6–Si15": 2.98}}, {"eV_higher": 0.37, "net_spin_moment_mu_B": 0, "new_bonds_angstrom": {"Si6–Si203": 2.31, "Si6–O245": 1.64, "Si14–O238": 1.69, "Si15–O245": 1.65}, "broken_bonds_angstrom": {"Si6–Si14": 2.96, "Si6–Si15": 2.9, "Si203–O238": 3.22}}]}}, {"charge": "−1", "formation_energy_eV": {"HSE06": 0.06, "HISS": 0.36, "r²SCAN": -0.56}, "in_HSE06": {"net_spin_moment_mu_B": 1, "atoms": [{"atom": "O245", "bonds_angstrom": {"Si14": 1.695, "Si7": 1.782}, "bond_angles_degrees": [153.0], "iao_charge": -0.93}], "new_bonds_angstrom": {"Si7–O245": 1.78, "Si14–O245": 1.7}, "largest_move_of_a_host_atom_angstrom": {"within 5 Å": 0.63, "beyond": 0.17}, "hirshfeld_spins": {"Si6": 0.18, "Si23": 0.17, "Si14": 0.11, "Si15": 0.07}, "hyperfine_couplings_MHz": [{"atom": "Si23", "isotope": "Si-29", "isotropic": -197.7, "principal_values": [-241.6, -177.5, -174.0]}, {"atom": "Si6", "isotope": "Si-29", "isotropic": -126.7, "principal_values": [-180.8, -101.4, -98.0]}, {"atom": "Si15", "isotope": "Si-29", "isotropic": -34.1, "principal_values": [-56.5, -23.7, -22.3]}, {"atom": "O245", "isotope": "O-17", "isotropic": -39.0, "principal_values": [-51.1, -33.6, -32.4]}], "localised_orbitals": [{"eV": 0.91, "spin": "down", "filling": 0.0, "share_on_the_near_atoms": 0.5, "largest_shares": {"Si6": 0.15, "Si23": 0.15, "Si14": 0.11, "Si15": 0.07}}], "included_correction_for_periodic_images_eV": 0.07, "near_atoms_angstrom": {"Si14": [1.05, 0.86, 0.26], "Si6": [-0.1, -1.08, -0.94], "O245": [2.22, -0.18, -0.37], "Si23": [-1.02, 1.18, 1.76], "O238": [0.52, -0.79, -2.4], "N135": [-1.71, -1.42, -1.42], "Si15": [0.67, -2.88, 0.37], "Si3": [0.85, 2.91, -0.92], "Si1": [-3.1, -0.67, -0.64], "Si11": [-3.05, 1.3, 0.58], "Si33": [-1.21, -0.78, 3.07], "Si25": [-1.32, -2.77, 1.72], "Si26": [2.73, 1.34, 1.86], "O225": [-0.34, 3.04, -2.05], "Si203": [1.71, -1.28, -3.33], "Si7": [3.86, -0.55, -0.97], "Si27": [2.51, -2.61, 1.82], "O240": [2.29, 2.97, -1.73]}}, "change of HSE06's formation energy in a cell of twice the area, eV": 0.03}, {"charge": "−2", "formation_energy_eV": {"HSE06": 0.72, "HISS": 1.26, "r²SCAN": -0.1}, "in_HSE06": {"net_spin_moment_mu_B": 0, "atoms": [{"atom": "O245", "bonds_angstrom": {"Si7": 1.723, "Si14": 1.745}, "bond_angles_degrees": [158.7], "iao_charge": -0.96}], "new_bonds_angstrom": {"Si7–O245": 1.72, "Si14–O245": 1.74}, "largest_move_of_a_host_atom_angstrom": {"within 5 Å": 0.59, "beyond": 0.15}, "included_correction_for_periodic_images_eV": 0.29, "near_atoms_angstrom": {"Si14": [0.96, 0.8, 0.23], "Si6": [-0.06, -1.03, -0.92], "O245": [2.27, -0.17, -0.39], "Si23": [-0.99, 1.28, 1.74], "O238": [0.53, -0.81, -2.42], "N135": [-1.69, -1.4, -1.41], "Si15": [0.68, -2.88, 0.32], "Si3": [0.83, 2.87, -0.89], "Si1": [-3.07, -0.65, -0.63], "Si33": [-1.22, -0.71, 3.03], "Si11": [-3.04, 1.32, 0.61], "Si25": [-1.3, -2.73, 1.71], "Si26": [2.69, 1.31, 1.79], "O225": [-0.35, 3.05, -2.06], "Si203": [1.72, -1.3, -3.33], "Si7": [3.85, -0.56, -0.97], "Si27": [2.5, -2.62, 1.81], "O240": [2.27, 2.95, -1.72]}}, "change of HSE06's formation energy in a cell of twice the area, eV": 0.04}], "charges_tried_and_not_held": {"HSE06": {"+1": "a hole lay in the stack's own filled states, wholly or in part"}, "r²SCAN": {"+1": "a hole lay in the stack's own filled states, wholly or in part"}}, "agreement_of_the_functionals": {"formation_energies_of_one_sign": "1 of 3"}, "run_times": ["r²SCAN relaxation in our DFT code, 22 runs (244 to 245 atoms): 43 to 395 s each on 16 vCPUs (AMD EPYC, Intel Xeon).", "search of the defect's forms with the learned potential PET-MAD, 2 runs (245 atoms): 477 to 620 s each on 16 vCPUs (AMD EPYC).", "r²SCAN single point with a search for lower states in our DFT code, 4 runs (244 to 245 atoms): 87 to 314 s each on 16 vCPUs (AMD EPYC, Intel Xeon).", "r²SCAN rough single points on the proposed forms in our DFT code, 5 runs (245 atoms): 39 to 273 s each on 16 vCPUs (AMD EPYC, Intel Xeon).", "relaxations with a learned potential, and not DFT, 6 runs (245 atoms): 6 to 15 s each on one shared H100.", "HSE06 relaxation in our DFT code, 6 runs (244 to 245 atoms): 223 to 985 s each on 16 vCPUs (AMD EPYC, Intel Xeon).", "HSE06 single point with a search for lower states in our DFT code, 4 runs (244 to 245 atoms): 364 to 1,578 s each on 32 vCPUs (AMD EPYC, Intel Xeon).", "HISS single point with a search for lower states in our DFT code, 3 runs (245 atoms): 45 to 52 s each on one H100.", "HISS single point with a search for lower states in our DFT code (244 atoms): 365 s on 32 vCPUs (AMD EPYC).", "TASK single point with a search for lower states in our DFT code, 3 runs (245 atoms): 11 to 15 s each on one H100.", "TASK single point with a search for lower states in our DFT code (244 atoms): 93 s on 16 vCPUs (AMD EPYC).", "HSE06 single point with a search for lower states in our DFT code (245 atoms): 38 s on one H100.", "r²SCAN relaxation in our DFT code (244 atoms): 12 s on one H100.", "HSE06 relaxation in our DFT code (488 atoms): 35 s on one H200.", "HSE06 relaxation in our DFT code, 3 runs (489 atoms): 31 to 66 s each on one H100."]}